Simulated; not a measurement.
{"formula": "Ca2BiO2(AsO4)", "space_group": "Cmc2_1", "property": "point defect", "of": {"defect": "Si on As's site"}, "method": {"name": "HSE06 supercell at one k-point, with the atoms held where r²SCAN left them after a search in PBEsol, and corrected for its size", "program": "VASP 6.6.1, with our DFT code for the band gap and the permittivities, and pydefect 0.10.1 for the correction", "known_error": "Only two deep acceptors' levels were checked, which were 0.06 and 0.13 eV deeper than measured; it binds localised holes less deeply than our study in r²SCAN, by up to 2 eV in the widest gaps."}, "notes": ["Charges from +1 to −1 were calculated, in a supercell of 80 atoms whose images lie 10.5 Å apart. There, at one mean-value k-point, away from Γ, VASP relaxed nine defect structures with PBEsol, and then, with r²SCAN, the best at each charge that the defect held. A relaxation stops, often at its first step in the second functional, once it is predicted to gain under 4 meV more in the first or 8 meV in the second, and that gain is counted. One that runs out of steps may have up to 50 meV left. The size correction (after Kumagai and Oba) uses a static permittivity of 9.8 to 14.9 by axis.", "Only the nearest neighbours are listed, so longer bonds may be left out.", "In such a compound of Bi, HSE06's gap may be too wide as well as too narrow, and the levels' depths err with it.", "The remaining notes are on the crystal's structure and ground state.", "With spin–orbit coupling a gap in r²SCAN is usually too narrow, so it needn't be nearer the real one than the gap without."], "caution": "Some of these results are doubtful; see the notes after them.", "values": {"host_band_gap_eV": 4.53, "stable_charges": [0, -1], "further_charges_may_be_stable": true, "transition_levels": [{"charges": "0/-1", "above_valence_band_eV": null, "below_conduction_band_eV": null}]}, "structure": {"cell": {"a": 8.872, "b": 11.927, "c": 5.553}, "sites": [["Ca", "8b", 0.1973, 0.1061, 0], ["Bi", "4a", 0, 0.4099, 0.0096], ["As", "4a", 0, 0.1821, 0.4561], ["O", "4a", 0, 0.0522, 0.3276], ["O", "4a", 0, 0.1823, 0.7599], ["O", "8b", 0.1523, 0.4977, 0.7498], ["O", "8b", 0.1566, 0.2447, 0.344]], "relaxed_in": "r²SCAN", "starting_structure": "a measured one from the Crystallography Open Database"}, "ground_state": {"method": "r²SCAN", "program": "our DFT code", "energy_above_hull_meV_per_atom": 0, "magnetic_order": "none"}, "notes_on_the_results": {"notes": ["VASP then ran HSE06 on two of the defect's structures and on the perfect cell, with the atoms held. Those are the states that were stable in r²SCAN or might become so, and the hybrid hasn't tested any other charge. The valence-band top is the perfect cell's highest level, moved by r²SCAN's step from its k-point to the true top, and the gap of 4.5 eV is HSE06's by our DFT code. These values leave out spin–orbit coupling, which narrows the ground state's gap by 0.35 eV.", "As the Fermi level rises through the gap, the defect's charge goes from 0 to −1. (0/−1) isn't settled: at a charge of 0, the study in r²SCAN, with self-interaction taken out, traps its hole, and the hybrid binds it less than that study does, and by under 0.6 eV if at all, on a structure from that study. It isn't known whether the defect can turn positive.", "Counting from the valence-band top, the study from r²SCAN's energies, in the same gap, has (0/−1) at 0.99 eV. That study's energy at a charge of 0 isn't plain r²SCAN's, whose self-interaction tends to spread a carrier. The trapped hole's energy is taken from its orbital, as calculated in the same structure without that carrier.", "At a charge of −1, it has 4 O at 1.64 Å, where As had 4 O at 1.70 Å.", "With self-interaction taken out, the study in r²SCAN traps a hole 0.99 eV from the valence-band top, at a charge of 0. Methods can differ by half an eV or more on such a carrier, even on one structure.", "These further numbers aren't settled. A state at a charge of 0 isn't counted, since a carrier is bound less than in r²SCAN with its self-interaction taken out. If it is counted, then by HSE06's own states, at 0 and −1, (0/−1) lies 0.21 eV above the valence-band top.", "No starting structure put a second hole into the first one's distortion, so a state with two may lie lower than any here, which would deepen its level or add one.", "The remaining notes are on the crystal's structure and ground state.", "Without spin–orbit coupling, a wide gap in r²SCAN of an oxide of Bi is typically within about 10% of the measured edge of absorption."]}, "run_times": {"this_property": ["Our DFT code, r²SCAN single point (20 atoms, 36 k-points): 14 s on 4 vCPUs (AMD EPYC).", "Our DFT code, HSE06 single point with band energies (20 atoms, 36 k-points, bands at 2 k-points): 82 s on 16 vCPUs (AMD EPYC).", "Our DFT code, r²SCAN single point with band energies (20 atoms, 64 k-points, bands at 4 k-points): 23 s on 4 vCPUs (AMD EPYC).", "Our DFT code, r²SCAN DFPT Γ-point phonons, permittivity and Born charges with their ground state (20 atoms, 36 k-points, further k-points of its own for the field's response): 98 s on 4 vCPUs (AMD EPYC 9R45).", "pydefect, finite-size charge corrections, 16 runs: 2 to 3 s each on 4 vCPUs, summing to 35 s.", "Its runs, timed or not, include those on the perfect crystal, and the semilocal search for the defect's structures."]}}